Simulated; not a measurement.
{"formula": "ZnAl2GeN4", "space_group": "I-42m", "property": "relaxed structure and formation energy", "method": {"name": "r²SCAN", "program": "dft", "known_error": "On compounds other than oxides and halides in our tests, it missed measured formation enthalpies by 0.06 eV per atom and volumes by 1.6% on average. Its competing phases and elements may have used one too. Put on one zero, their energies agreed within 0.13 meV per atom in nine of ten, but about one magnetic run in fifty ended in another state."}, "notes": ["A learned potential took the relaxation's first steps, and DFT finished it. No distortion of lower symmetry was looked for, except any that an order of spins or orbitals brings, so the crystal may be unstable against one.", "The hull is built from a list of measured and predicted phases of these elements, in the same method. Most of those were relaxed by a learned potential and then loosely by DFT, which in a few left the potential's cell as it was.", "The formation energy is relative to hcp Zn, fcc Al, diamond Ge and N₂ molecules.", "Our list of phases has no other structure of this formula, so none was compared.", "The gap in r²SCAN is typically 20 to 30% too narrow, by our tests."], "values": {"formation_energy_eV_per_atom": -0.974, "energy_above_hull_meV_per_atom": 9, "cohesive_energy_eV_per_atom": 4.94, "band_gap_eV": 3.37, "gap_is_direct": true, "least_direct_gap_eV": 3.37, "density_g_per_cm3": 4.74, "volume_Å3_per_atom": 10.85, "magnetic_order": "none", "dimensions_of_bonding": 3, "is_polar": false, "nearest_neighbours_Å": {"Ge–N": 1.86, "Al–N": 1.89, "Zn–N": 2.03}, "neighbours": {"Zn": "4 N at 2.03 Å [ZnN₄ tetrahedron]", "Al": "4 N at 1.89 Å [AlN₄ tetrahedron]", "Ge": "4 N at 1.86 Å [GeN₄ tetrahedron, angles 105 to 112°]", "N": "1 Ge at 1.86 Å, 2 Al at 1.89 Å and 1 Zn at 2.03 Å"}, "shortest_distances_of_other_pairs_Å": {"Zn–Al": 3.12, "Al–Ge": 3.12, "Zn–Ge": 3.15, "Al–Al": 3.15}, "lowest_mixture_of_other_formulas": [{"formula": "AlN", "space_group": "P6_3mc", "share_of_atoms": 0.5, "formation_energy_eV_per_atom": -1.631, "structure_is_from": "the Materials Project"}, {"formula": "ZnGeN2", "space_group": "Pna2_1", "share_of_atoms": 0.5, "formation_energy_eV_per_atom": -0.336, "structure_is_from": "the Materials Project"}], "energy_above_that_mixture_meV_per_atom": 9}, "structure": {"cell": {"a": 4.462, "c": 8.725}, "sites": [["Zn", "2a", 0, 0, 0], ["Al", "4d", 0, 0.5, 0.25], ["Ge", "2b", 0, 0, 0.5], ["N", "8i", 0.2334, 0.2334, 0.3693]], "relaxed_in": "r²SCAN", "before_relaxation": {"source": "a calculated one from the Alexandria database", "space_group": "I-42m", "cell": {"a": 4.499, "c": 8.816}, "sites": [["Zn", "2a", 0, 0, 0], ["Al", "4d", 0, 0.5, 0.25], ["Ge", "2b", 0, 0, 0.5], ["N", "8i", 0.2332, 0.2332, 0.3688]]}}, "notes_on_the_results": {"notes": ["Through its 4 N, Zn shares corners with 8 Al and 4 Ge. Through its 4 N, Al shares corners with 4 Zn, 4 Al (Al–N–Al 113°) and 4 Ge. Through its 4 N, Ge shares corners with 4 Zn and 8 Al.", "No moments survive from a start with parallel spins.", "The band gap is direct, at Γ."]}, "run_times": {"relaxation_and_ground_state": ["The learned potential PET-MAD, first guess at the structure, which DFT may not use (8 atoms): 11 s on 4 vCPUs (Intel Xeon).", "r²SCAN single point, 2 runs (8 atoms): 4 s (5×5×5 k-mesh, spin-polarised) and 7 s (432 k-points) on 4 vCPUs.", "r²SCAN relaxation (8 atoms, 5×5×5 k-mesh, 5 steps): 6 s on 4 vCPUs (Intel Xeon 6975P-C).", "r²SCAN single point with band energies, 2 runs (8 atoms, 5×5×5 k-mesh): 5 s (bands at 3 k-points) and 8 s (bands at 70 k-points) on 4 vCPUs (Intel Xeon 6975P-C).", "Together these used 2.7 vCPU-minutes."]}}